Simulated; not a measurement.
{"film": "amorphous In–Zn oxide (In:Zn = 2:1)", "defect": "one added H", "method": "Plane-wave PAW DFT in VASP 6.6.1, with the potentials In_d, Ga_d_GW, Zn, O and H, at 450 eV, in a periodic amorphous cell of about 72 metal atoms, made self-consistent at the one k-point (¼, ¼, ¼). Each run begins with a rough one in PBEsol, which in a charged cell gives a BRMIX warning, as it starts from neutral atoms. Every run is a single point at a structure that r²SCAN relaxed in our DFT code, in a cell that a learned potential had quenched. A defect's structure is a minimum from a search about one site. It needn't be the lowest there, nor its charge the stable one. The cell has one defect for about 100 O, and a uniform background cancels any charge. Its O are matched to the perfect film's by the least movement, which also names any vacant site, and a distance from the defect is from the nearest of that site and its H. r²SCAN and LAK are meta-GGAs, and HSE06 is a screened hybrid. A shift is a core electron's binding energy, as XPS sees it, less its element's mean in the perfect cell. An initial-state shift has no hole, and is that of the depth of r²SCAN's 1s level, for the metals too. A shift with the hole comes from the cost in total energy of taking an electron from one atom's O 1s, In 3d, Ga 2p or Zn 2p shell and out of the cell, while the valence electrons relax, without spin, and the atoms and the other core electrons are held. That cost less the 1s level's depth is set against its mean over eight O, or two atoms of that metal, drawn at random from the perfect cell, and the difference is added to the initial-state shift. A defect's cell is aligned with the perfect one on the levels of the half of the atoms that lie furthest from the defect. The atoms described are any hydroxyl's O, the nearest metal to any H on metal and, where electrons are trapped, the nearby metal or pair of metals whose spheres gain most s electrons in r²SCAN. Beside an H, those must also match the metals that hold the electrons in our DFT code. If that leaves no O or no metal, the most changed one is added, which is that within 4 Å whose 1s level the defect moves most, up or down. In, Ga and Zn count as bonded to O within 2.65, 2.35 and 2.5 Å, and to H within 2.45, 2.2 and 2.25, and H to O within 1.3.", "film's_making": "The film is modelled by 8 cubic, periodic and stoichiometric cells of 168 atoms, with no surface and no hydrogen of their own. A learned potential cooled each from a melt, at 30 K/ps from 1,900 to 700 K, at no pressure. Most compositions were cooled more slowly, but those like this one then tend to crystallise. r²SCAN relaxed the cells to zero pressure, though a cube keeps a shear stress of about 1 GPa, and aged them: it put a vacancy (neutral, and +2) or a proton at each O, or a hydride beside each metal atom, relaxed, undid that and relaxed again, and kept any form that was over 0.04 eV lower with no O–O or metal–metal bond. A wider search can still find lower ones. A sputtered or ALD film isn't made so, and its structure may differ.", "known_errors": "An initial-state shift can have the wrong sign beside a defect: in our first 450 or so defects, r²SCAN's hole added 0.4 to 1.0 eV at a hydroxyl, and took 0.3 to 1.0 eV from a metal with trapped electrons, 0.2 ± 0.1 from a hydride's metal and 0.1 ± 0.2 from an O beside a vacancy. Beside a charged defect that was alone, with no free carriers, the shifts would be roughly 0.2 eV higher for each positive charge and lower for each negative one, which can be 100% of them, and that isn't added. The few drawn atoms leave the zero of the shifts with a hole unsure by about 0.04 eV, or 8% of a shift of 0.5 eV. In five defects' cells, a cutoff of 600 eV or four k-points moved r²SCAN's shifts by at most 0.01 eV, or 2% of their mean size. Between gases, such shifts were within about 5% of those of PySCF with all electrons, though each metal had only two or three gases. No larger cell was tried, and no second code has repeated a film.", "lab_check": "Against hydroxyls' measured O 1s shifts in eight crystalline hydroxides and oxyhydroxides, r²SCAN's were 14% (0.16 eV) off on average, mostly too small, which passes our bar of 25%. LAK's and HSE06's were 12% off. In amorphous InGaZnO₄, ZnGa₂O₄ and ZnAl₂O₄, seven separations of O 1s from a metal's line, less the same in that metal's own oxide, were 92% (0.23 eV) off in r²SCAN, which misses that bar, though the sources themselves scatter by 0.1 to 0.3 eV. The shifts of metal–metal bonds in GaSe and InSe had the right sign and were 33% too small, but are too few for a test. No shift at a vacancy or a hydride was checked.", "series": "XPS shifts: added H atoms in amorphous In–Zn oxide (In:Zn = 2:1)", "cell": {"name": "cell 3, site 109", "atoms_with_no_defect": "In48 Zn24 O96", "side_Å": 13.03, "film's_density_g/cm³": 6.48}, "charge": "+1", "hydrogen_is": "a hydroxyl", "atoms_within_4_Å_of_the_defect_or_described_below,_by_their_numbers_in_this_cell,_xyz_in_Å": "H 168: 0.00 0.00 0.00; O 132: -0.46 -0.44 0.74; O 84: 1.26 -0.22 -1.71; O 160: 0.64 2.18 0.16; Zn 70: -0.60 0.13 -2.34; In 38: 1.37 -0.71 2.15; Zn 65: -1.26 2.41 -0.47; In 43: -2.24 -1.76 0.18; In 2: 2.47 1.38 -0.50; In 24: -1.66 0.71 2.25; O 162: 2.13 -1.99 0.67; O 164: -2.04 -1.21 -1.94; O 109: 0.22 0.93 3.11; O 148: -1.86 1.63 -2.12; O 141: 2.74 0.91 1.66; In 13: 1.67 -2.31 -1.93; O 153: -3.50 -0.03 0.24; O 102: -2.16 2.48 1.25; O 163: -2.29 -1.25 2.53; In 25: 1.41 2.54 2.20; O 146: -1.13 -3.36 0.85; O 79: 0.52 -2.57 2.99", "atoms": [{"line": "O 1s of atom 132", "is": "a hydroxyl's O", "neighbours_(and_how_many_O_each_metal_has)": "In at 2.25 Å (5 O), In at 2.29 Å (6 O), In at 2.32 Å (6 O); H at 0.971 Å", "from_the_defect_Å": 0.97, "in_the_perfect_film": "In at 2.13 Å (5 O), In at 2.16 Å (6 O), In at 2.18 Å (6 O)", "moved_from_there_Å": 0.12, "initial-state_shift_in_r²SCAN_eV": 0.77, "of_which_the_change_from_the_perfect_film_eV": 1.6, "shift_with_the_hole_eV": {"r²SCAN": 1.5, "LAK": 1.69, "HSE06": 1.5}}, {"line": "In 3d of atom 24", "is": "the most changed metal within 4 Å", "neighbours": "O at 2.08, 2.08, 2.09, 2.21 and 2.25 Å; nearest metal In at 3.14 Å", "from_the_defect_Å": 2.89, "in_the_perfect_film": "O at 2.09, 2.10, 2.11, 2.13 and 2.24 Å; nearest metal In at 3.12 Å", "moved_from_there_Å": 0.1, "initial-state_shift_in_r²SCAN_eV": 0.23, "of_which_the_change_from_the_perfect_film_eV": 0.47, "shift_with_the_hole_eV": {"r²SCAN": 0.24, "LAK": 0.27, "HSE06": 0.27}}], "other_atoms_within_4_Å": {"columns": "the atom (and its neighbours), its distance from the defect in Å, its initial-state shift in r²SCAN, and the change in that from the perfect film, in eV", "rows": ["O 84 (In2Zn2) 2.13 0.28 0.17", "O 160 (In3Zn) 2.27 -0.07 0.16", "Zn 70 (4 O) 2.42 0.20 0.19", "In 38 (6 O) 2.64 0.01 0.17", "Zn 65 (4 O) 2.76 -0.27 0.20", "In 43 (6 O) 2.85 0.00 0.30", "In 2 (6 O) 2.88 -0.12 0.15", "O 162 (In2Zn, was In3Zn) 2.99 -0.03 0.06", "O 164 (In2Zn2) 3.06 0.27 0.16", "O 109 (In4) 3.25 0.22 0.24", "O 148 (InZn2) 3.26 -0.10 0.15", "O 141 (In4) 3.32 0.24 0.13", "In 13 (5 O, was 6 O) 3.44 0.36 0.06", "O 153 (In4) 3.51 -0.25 0.12", "O 102 (In2Zn2) 3.52 0.32 0.18", "O 163 (In4) 3.63 -0.18 0.21", "In 25 (5 O) 3.64 0.10 0.13", "O 146 (In4) 3.65 -0.43 0.09", "O 79 (In4) 3.98 0.38 0.08"]}, "initial-state_shifts_in_r²SCAN_of_the_cell's_95_O_other_than_a_hydroxyl's": {"mean_change_from_the_perfect_film_of_the_12_within_4_Å_eV": 0.14, "greatest_eV": {"here": 0.77, "at_the_same_sites_in_the_perfect_film": 0.76}, "number_over_+0.8_eV": {"here": 0, "at_the_same_sites_in_the_perfect_film": 0}}, "rough_addition_to_the_shifts_beside_the_defect_if_it_were_alone,_with_no_background_or_free_carriers,_as_a_point_charge_in_the_film's_calculated_static_permittivity_eV": 0.18, "mean_seconds_for_one_hole_on_16_vCPUs,_with_the_last_two_starting_from_r²SCAN's_orbitals": {"the start in PBEsol": 208, "r²SCAN": 389, "LAK": 448, "HSE06": 1993}, "run_times": ["r²SCAN ground state, with core levels and field gradients, in VASP, 2 runs (168 to 169 atoms): 669 to 779 s each on 16 vCPUs (Intel Xeon).", "single points with a core hole in r²SCAN, then LAK, then HSE06, in VASP, 2 runs (169 atoms): 2,562 to 3,519 s each on 16 vCPUs (Intel Xeon).", "LAK ground state, with core levels and field gradients, in VASP (169 atoms): 617 s on 16 vCPUs (Intel Xeon).", "HSE06 ground state, with core levels and field gradients, in VASP (169 atoms): 4,139 s on 16 vCPUs (AMD EPYC)."]}